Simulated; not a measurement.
{"formula": "ScMgCu4Zn2", "space_group": "P4/mmm", "property": "Bader charges", "method": {"name": "r²SCAN, with Bader's analysis of the density", "program": "our DFT code", "known_error": "In our tests on over 100 crystals, our DFT code's and VASP's mean charges of an element differed by 0.01 e in the median, and by about 0.3 e at most, in perchlorates, where our DFT code's match a calculation with all the electrons."}, "notes": ["Sites are numbered by element in the order of the structure's list, and are given only where an element's atoms differ by 0.05 e or more.", "A Bader charge is not an oxidation state: in a salt it's usually smaller, and in an alloy it also counts how the atoms share the space.", "Our own script averages the atoms' charges, and gives any maximum of the density on a bond between two like atoms of a non-metal or metalloid to those atoms.", "Electrons between the atoms, as in an electride, count as an atom's unless the density has a maximum there."], "structure": {"cell": {"a": 4.302, "c": 6.069}, "sites": [["Sc", "1a", 0, 0, 0], ["Mg", "1d", 0.5, 0.5, 0.5], ["Cu", "4i", 0, 0.5, 0.2574], ["Zn", "1b", 0, 0, 0.5], ["Zn", "1c", 0.5, 0.5, 0]], "relaxed_in": "r²SCAN", "starting_structure": "a calculated one from the Open Quantum Materials Database"}, "values": {"mean_charges_e": {"Sc": 1.54, "Mg": 1.59, "Cu": -0.69, "Zn": -0.18}, "charges_of_unlike_sites_e": {"Zn1": -0.22, "Zn2": -0.14}, "mean_basin_volumes_Å3": {"Sc": 10.3, "Mg": 5.4, "Cu": 16.6, "Zn": 15.0}}, "ground_state": {"method": "r²SCAN", "program": "our DFT code", "energy_above_hull_meV_per_atom": 85, "magnetic_order": "none"}, "run_times": {"this_property": ["Our DFT code, r²SCAN single point with Bader charges (8 atoms, 768 k-points): 28 s on 4 vCPUs (Intel Xeon)."]}}